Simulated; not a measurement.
{"formula": "MnPdTeO6", "space_group": "P-31c", "property": "lattice thermal conductivity", "of": {"temperature_K": 600}, "method": {"name": "the phonons' Boltzmann equation with three-phonon, four-phonon and isotope scattering but none by spins, and wave-like tunnelling between branches, on forces from r²SCAN+U", "program": "The DFT code, phono3py 4.13 and FourPhonon 1.3, with our own scripts for the force constants", "known_error": "In our test of r²SCAN near 300 K on 44 crystals that are bonded in three dimensions, it lay typically 13% above single crystals' measured values and 50% above polycrystals', and one in ten was off by a factor of 2. None of those was a metal or a magnet, or held hydrogen."}, "notes": ["The crystal is taken as perfectly ordered, and any mixing of its elements on one kind of site, as in a solid solution, would usually lower the conductivity, and greatly if their masses differ widely.", "The conductivity is a mean over directions, for the perfect lattice as it is at 0 K, whether or not that survives to this temperature.", "The force constants were fitted to the forces in 20 randomly displaced supercells, with Born charges found by perturbation theory with PBEsol+U, on the crystal as relaxed in that, with a U of 3.9 eV on Mn.", "The strongest bonds set the cubic forces' share, which says little of a loosely held atom.", "The carriers' medians are weighted by the heat that each mode carries, and that of the free path needn't be the product of the other two. These medians follow whichever modes still carry the heat, so more scattering can raise them.", "The carriers' speed along a direction is only its part that way, and the figures that name no direction are of the mean.", "Branches are counted from the lowest at each wavevector.", "The phonons' mesh has 405 wavevectors, and a listed mode's share of the heat is that of all its equivalent wavevectors together. The modes nearest Γ also stand for the longer waves that the mesh misses, so their shares, and those of the lowest frequencies, depend on the mesh.", "Tunnelling between branches is in the conductivity, and is left out of the shares of the heat and of the medians.", "The heat capacity and the diffusivity too are the vibrations' alone.", "Wavevectors q are in the reciprocal axes of the conventional cell.", "The values leave out spin–orbit coupling.", "The remaining notes are on the crystal's structure and ground state.", "In our tests on oxides of divalent Mn or Ni, the gap in r²SCAN with a U was mostly too narrow, by up to 1.8 eV.", "r²SCAN+U can choose the wrong magnetic order, or give one to a crystal that really has none."], "caution": "The crystal's structure or ground state is in some doubt; see the notes after the results.", "structure": {"cell": {"a": 5.121, "c": 9.242}, "sites": [["Mn", "2b", 0, 0, 0], ["Pd", "2c", "1/3", "2/3", 0.25], ["Te", "2d", "2/3", "1/3", 0.25], ["O", "12i", 0.0089, 0.3587, 0.6347]], "relaxed_in": "r²SCAN+U (U = 1.7 eV on Mn)", "starting_structure": "a calculated one from the Alexandria database"}, "values": {"conductivity_W_per_m_K": 6.0, "conductivity_by_axis_W_per_m_K": {"a": 7.5, "b": 7.5, "c": 2.9}, "isotopically_pure_conductivity_W_per_m_K": 6.0, "conductivity_in_100_nm_grains_W_per_m_K": 4.4, "conductivity_by_axis_within_one_100_nm_grain_W_per_m_K": {"a": 5.5, "b": 5.5, "c": 2.2}, "frequency_below_which_heat_is_carried_in_100_nm_grains_cm-1": {"50%": 98, "90%": 226}, "percent_of_heat_by_the_lowest_three_branches_in_100_nm_grains": 50, "lattice_thermal_diffusivity_mm2_per_s": 1.8, "isochoric_heat_capacity_MJ_per_m3_K": 3.26, "heat_carriers": {"median_free_path_nm": 19, "median_speed_km_per_s": 3.0, "median_lifetime_ps": 6.2, "percent_of_heat_capacity_that_carries_half_the_heat": 1.1}, "heat_carriers_along_the_best_direction": {"median_speed_km_per_s": 2.6, "median_lifetime_ps": 5.9, "percent_of_heat_capacity_that_carries_half_the_heat": 0.69}, "heat_carriers_along_the_worst_direction": {"median_speed_km_per_s": 2.0, "median_lifetime_ps": 6.9, "percent_of_heat_capacity_that_carries_half_the_heat": 0.49}, "frequency_below_which_heat_is_carried_cm-1": {"50%": 80, "90%": 189}, "percent_of_heat_by_frequency_cm-1": {"0 to 50": 18, "50 to 100": 45, "100 to 150": 23, "150 to 200": 5, "200 to 250": 3, "250 to 300": 2, "over 300": 4}, "percent_of_heat_by_branch": {"1": 12, "2": 25, "3": 22, "4": 7, "5": 13, "6": 7, "7 to 54": 14}, "modes_that_carry_the_most_heat": [{"branch": 3, "at": "q = (1/9, 0, 0)", "equivalent_wavevectors": 6, "frequency_cm-1": 57, "speed_km_per_s": 6.7, "lifetime_ps": 20, "percent_of_heat": 8.7}, {"branch": 2, "at": "q = (1/9, 0, 0)", "equivalent_wavevectors": 6, "frequency_cm-1": 31, "speed_km_per_s": 3.5, "lifetime_ps": 63, "percent_of_heat": 7.7}, {"branch": 3, "at": "q = (1/9, 0, 1/5)", "equivalent_wavevectors": 12, "frequency_cm-1": 64, "speed_km_per_s": 6.0, "lifetime_ps": 7.8, "percent_of_heat": 4.5}, {"branch": 1, "at": "q = (1/9, 0, 1/5)", "equivalent_wavevectors": 12, "frequency_cm-1": 34, "speed_km_per_s": 3.0, "lifetime_ps": 18, "percent_of_heat": 2.7}, {"branch": 3, "at": "q = (0, 0, 1/5)", "equivalent_wavevectors": 2, "frequency_cm-1": 34, "speed_km_per_s": 4.6, "lifetime_ps": 37, "percent_of_heat": 2.4}, {"branch": 2, "at": "q = (1/9, 0, 2/5)", "equivalent_wavevectors": 12, "frequency_cm-1": 51, "speed_km_per_s": 2.9, "lifetime_ps": 21, "percent_of_heat": 2.2}, {"branch": 5, "at": "q = (2/9, 0, 1/5)", "equivalent_wavevectors": 12, "frequency_cm-1": 113, "speed_km_per_s": 5.7, "lifetime_ps": 5.0, "percent_of_heat": 2.0}, {"branch": 2, "at": "q = (1/9, 1/9, 0)", "equivalent_wavevectors": 6, "frequency_cm-1": 53, "speed_km_per_s": 3.6, "lifetime_ps": 19, "percent_of_heat": 1.8}], "heat_capacity_weighted_anharmonic_linewidth_percent_of_frequency": 1.8, "cubic_forces_at_classical_thermal_displacements_percent_of_harmonic": 19, "four_phonon_percent_of_heat_carrying_phonons_scattering": 9, "tunnelling_percent_of_conductivity": 6}, "ground_state": {"method": "r²SCAN+U", "program": "dft", "energy_above_hull_meV_per_atom": 0, "magnetic_order": "antiferromagnetic"}, "notes_on_the_results": {"notes": ["The forces are those of the antiferromagnetic state that was calculated, at 0 K. Its spins then have less symmetry than the crystal, so the fit averages the force constants over their domains, and misses the harmonic forces by 1.1%. Heat that the spins carry is left out, and so is their scattering of phonons. That scattering would lower the lattice's part, above all where the spins are disordered. In our test at 300 K, MnF₂, MnO and MnTe, and NiO and Fe₂O₃ with a U, came out at 0.7 to 1.4 times their measured conductivities, but Cr₂O₃ at 3.4 times.", "The conductivity would be 10% higher without four-phonon scattering, and 1% higher in the relaxation-time approximation.", "Our own correction for the longest sound waves, which phono3py's mesh samples poorly, gives 12% of the conductivity.", "The grains' walls are taken to scatter every phonon. The conductivity in grains includes 0.36 W/(m K) of tunnelling, which was calculated again with the walls' scattering added to the modes' widths. The values by axis within one grain include tunnelling.", "Tunnelling isn't calculated again for the mean values without four-phonon scattering and with one isotope of each element, but is held at 0.36 W/(m K).", "By the fitted force constants, the lowest optical mode at Γ is 74 cm⁻¹, moving the atoms mostly perpendicular to c, with 39% of its kinetic energy on Te, 34% on Pd and 27% on O; and the lowest mode of the waves that double the cell, at A, is 48 cm⁻¹, moving the atoms mostly perpendicular to c, with 35% of its kinetic energy on Te, 29% on Pd, 26% on O and 10% on Mn. A mode can be low because its atoms are heavy, so these shares needn't show which atom is held most loosely.", "A separate calculation of its harmonic spectrum, by frozen waves, found no imaginary mode at its own wavevectors.", "The remaining notes are on the crystal's structure and ground state.", "A non-collinear magnetic order, of which none was calculated, is likely to be lower."]}, "run_times": {"this_property": ["Drawing of randomly displaced supercells: 7 s on 4 vCPUs (AMD EPYC).", "r²SCAN+U single point, 22 runs (spin-polarised): from 65 s (216 atoms, 2 k-points) to 7.9 min (360 atoms, 4 k-points) on 16 vCPUs (AMD EPYC), summing to 79 min.", "r²SCAN+U single point, 2 runs (360 atoms, 2×2×2 k-mesh, spin-polarised): 6.8 to 7.6 min each on 32 vCPUs (AMD EPYC).", "PBEsol+U single point, 2 runs (72 atoms, spin-polarised): 31 s (16 k-points) and 61 s (60 k-points) on 16 vCPUs (AMD EPYC).", "PBEsol+U relaxation (72 atoms, 16 k-points, spin-polarised, 5 steps): 52 s on 16 vCPUs (AMD EPYC).", "PBEsol+U single point with band energies, 3 runs (72 atoms, 60 k-points, spin-polarised): from 71 s (bands at 10 k-points) to 1.9 min (bands at 25 k-points) on 16 vCPUs (AMD EPYC), summing to 4.8 min.", "PBEsol+U DFPT permittivity and Born charges with their ground state (72 atoms, 3×3×3 k-mesh, further k-points of its own for the field's response, spin-polarised): 8.5 min on 16 vCPUs (AMD EPYC).", "phono3py and FourPhonon, phonon Boltzmann transport with three-phonon scattering and randomly sampled four-phonon processes, after a fit of force constants to given forces (18 atoms, 405 three-phonon q-points): 4.2 min on 16 vCPUs (Intel Xeon).", "Together these used 34 vCPU-hours."]}}